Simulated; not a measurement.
{"guest": "Al", "face": "Mo₃Si(110)", "about": "Al in place of Si, from the face inwards. That bears on whether it gathers at the face of a growing film of Mo3Si, or is buried in it. The face was cut from the crystal with a = 4.89 Å, with Si outermost.", "method": "Plane-wave PAW DFT in VASP 6.6.1, with its usual datasets at 450 eV. rev-vdW-DF2 made the structures, from the proposals of the learned potential PET-MAD. RPBE, BEEF-vdW and r²SCAN+rVV10 are single points on those, with all lengths scaled to each one's own lattice. The face is an ideal one, in a small cell with no other defect, and energies are electronic unless they say otherwise. The slab is Mo36Si16, 10.1 Å thick with its lowest 16 atoms held, in a cell of 0.68 nm² by 23.9 Å. Its k-mesh is 3×3 for structures and 4×4 shifted for energies, which are extrapolated from a Gaussian smearing of 0.2 eV, and have a dipole correction. The slab's runs have no spin, and each state was tested for a magnet from one start in rev-vdW-DF2. Against rev-vdW-DF2's, lengths are +0.8% in RPBE, +0.4% in BEEF-vdW, -0.2% in r²SCAN+rVV10. The guest is counted from solid Al, and the atom that it replaces from solid Si, which needn't be in equilibrium with this compound.", "search": "One Si atom was replaced in each of 2 of its planes. At each site, PET-MAD relaxed 32 starts up to 1.5 Å off the site, and DFT the lowest one or two that stayed within 2.4 Å of it and left the other atoms on theirs. Any structure in which whole planes of the film had slid was set aside, even if lower, since these values are for the unfaulted film. The guest may be lower between the atoms, on top of the face, or where a neighbour has filled the site, none of which is sought here, and nor is any barrier.", "known_errors": ["Our check against measurements, mostly quoted ones, had only lone atoms in pure metals, with no halogen and only two on a lattice site. It added the interstitials' zero-point energies. For the deepest H's energy against the enthalpy of solution in the bulk, in 14 cases (H), rev-vdW-DF2 was off by a mean 0.11 eV (24% of their mean size), and by 21% in the changes between them, which met our mark. The first figure is 42% in RPBE, 52% in BEEF-vdW and 23% in r²SCAN+rVV10. For the face's state against the deepest, beside the enthalpy of segregation, in 15 cases (C, S, Si and H), rev-vdW-DF2 was off by a mean 0.29 eV (23% of their mean size), and by 56% in the changes between them, which missed our mark. The first figure is 25% in RPBE, 25% in BEEF-vdW and 30% in r²SCAN+rVV10. Those on a lattice site were off by 0.70 eV (50%) and 0.75 eV (79%), against measurements that we had marked beforehand as weak.", "In random samples, the differences between a case's states and tops moved by a mean 0.01 eV (1% of their mean size) and at most 0.10 eV, in 174 cases, with two more k-points each way in rev-vdW-DF2. Lone atoms' formation energies then moved by a mean 0.01 eV (1% of their mean size) and at most 0.14 eV, in 171 cases. The Bader charges' grid wasn't tested.", "Our DFT code, a second code with its own datasets, differed on the energies between states and tops by a mean 0.02 eV (1% of their mean size) and at most 0.14 eV, in 122 cases, and in r²SCAN+rVV10 by a mean 0.02 eV (1% of their mean size) and at most 0.15 eV, in 122 cases. It didn't repeat the formation energies.", "On lattice sites, a larger slab moved those differences in rev-vdW-DF2 by a mean 0.11 eV (13% of their mean size) and at most 0.53 eV, in 18 cases, and the formation energies by a mean 0.09 eV (5% of their mean size) and at most 0.59 eV, in 20 cases.", "Between the atoms, a larger slab moved those differences in rev-vdW-DF2 by a mean 0.08 eV (4% of their mean size) and at most 0.37 eV, in 9 cases, and the formation energies by a mean 0.05 eV (4% of their mean size) and at most 0.20 eV, in 9 cases.", "With three times the starts, on the same potential, 1 of 119 states and 1 of 15 tops were new or over 0.05 eV lower."], "sites": [{"site_under_the_outermost_atoms_Å": 0.0, "the_guest_lies": "in the site", "formation_energy_eV": {"rev-vdW-DF2": 0.54, "RPBE": 0.63, "BEEF-vdW": 0.59, "r²SCAN+rVV10": 0.65, "range": "0.11 eV, 18% of their mean size", "signs": "agree"}, "energy_over_that_at_3.2_Å_eV": {"rev-vdW-DF2": 0.3, "RPBE": 0.39, "BEEF-vdW": 0.35, "r²SCAN+rVV10": 0.39, "range": "0.09 eV, 25% of their mean size", "signs": "agree"}, "in_rev-vdW-DF2": {"move_off_the_site_Å": 0.19, "height_over_the_clean_face's_outermost_atoms_Å": 0.18, "nearest_neighbours_Å": {"Mo": [2.68, 2.71, 2.71, 2.75, 2.75, 2.76]}, "bader_charge_e": 0.61, "largest_move_of_a_film_atom_Å": 0.05, "it_and_its_neighbours_Å": "Al 0.00 0.00 0.18; Mo 0.76 -0.54 -2.33; Mo -0.80 -2.47 -0.59; Mo 2.06 1.58 -0.59; Mo -0.74 2.02 -1.54; Mo -2.15 0.02 -1.54; Mo 2.17 -1.53 -0.57"}}, {"site_under_the_outermost_atoms_Å": 3.2, "the_guest_lies": "in the site", "formation_energy_eV": {"rev-vdW-DF2": 0.24, "RPBE": 0.24, "BEEF-vdW": 0.24, "r²SCAN+rVV10": 0.25, "range": "0.01 eV, 4% of their mean size", "signs": "agree"}, "in_rev-vdW-DF2": {"move_off_the_site_Å": 0.01, "height_over_the_clean_face's_outermost_atoms_Å": -3.22, "nearest_neighbours_Å": {"Mo": [2.67, 2.73, 2.73, 2.75, 2.75, 2.75, 2.76, 2.77, 2.77, 2.78, 2.78, 2.81]}, "bader_charge_e": 1.22, "largest_move_of_a_film_atom_Å": 0.04, "it_and_its_neighbours_Å": "Al 0.00 0.00 -3.22; Mo -2.06 1.46 -2.35; Mo 2.13 0.00 -1.50; Mo 0.71 -2.00 -1.50; Mo 2.13 -1.50 -4.10; Mo -0.72 -2.51 -4.09; Mo 2.12 1.52 -4.09; Mo 0.73 -0.52 -5.83; Mo -0.72 2.01 -4.98; Mo -2.13 0.01 -4.98; Mo 0.62 2.57 -2.37; Mo -2.22 -1.45 -2.37; Mo -0.66 0.47 -0.53"}}], "run_times": ["rev-vdW-DF2 single points on a crystal at several volumes in VASP, 3 runs (1 to 8 atoms): 364 to 710 s each on 16 vCPUs (AMD EPYC).", "RPBE single points on a crystal at several volumes in VASP, 3 runs (1 to 8 atoms): 19 to 120 s each on 16 vCPUs (AMD EPYC).", "BEEF-vdW single points on a crystal at several volumes in VASP, 3 runs (1 to 8 atoms): 347 to 517 s each on 16 vCPUs (AMD EPYC, Intel Xeon).", "r²SCAN+rVV10 single points on a crystal at several volumes in VASP, 3 runs (1 to 8 atoms): 100 to 455 s each on 16 vCPUs (AMD EPYC).", "a search with the learned potential PET-MAD, 3 runs (52 atoms): 41 to 53 s each on 16 vCPUs (AMD EPYC).", "rev-vdW-DF2 relaxation of a slab in VASP, with the learned potential PET-MAD choosing the steps, 4 runs (52 atoms): 652 to 1,158 s each on 16 vCPUs (AMD EPYC).", "rev-vdW-DF2 single point on a slab in VASP, with Bader's charges by critic2, 3 runs (52 atoms): 709 to 926 s each on 16 vCPUs (AMD EPYC, Intel Xeon).", "RPBE, BEEF-vdW and r²SCAN+rVV10 single points on a slab in VASP, 3 runs (52 atoms): 2,684 to 4,189 s each on 16 vCPUs (AMD EPYC).", "rev-vdW-DF2 test for spin in VASP, 3 runs (52 atoms): 1,137 to 1,688 s each on 16 vCPUs (AMD EPYC, Intel Xeon)."]}